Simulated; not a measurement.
{"material": "amorphous Al₇₂Hf₁₂Zr₉Y₇ oxide", "family": "amorphous high-κ oxides", "design": {"base": "Al", "second": "Hf", "second_percent": 12, "third": "Y", "third_percent": 7, "fourth": "Zr", "fourth_percent": 9, "nitrogen": 0}, "nominal_atomic_percent": {"Al": 27.64, "Hf": 4.61, "O": 61.61, "Y": 2.69, "Zr": 3.45}, "method": "One cell of this glass, which learned potentials quenched from the melt and DFT then relaxed. One cell's values scatter about the glass's. Springs kept the hot anions from pairing. So fast a quench leaves more disorder than a real glass has, and the composition may really crystallise or unmix. VASP then calculated the cells in r²SCAN+rVV10 at one k-point, without spin. A learned potential proposes how the ions follow a strain or a field, and directions in which it slides are pinned. That can leave one cell's modulus a fifth too high. The moduli are Voigt's averages, an upper bound. Neighbours are counted within 1.32 times the cation's usual distance to its three nearest anions, and their means are over the cations. The mean bond length averages each kind of bond's median. The formation energy is from the elements' crystals and molecules, with no correction. The electrons' responses are plain r²SCAN's. The spectrum is of independent electrons on a finer mesh, with the empty bands raised by HSE06's shift. Tauc's line is fitted where α is 30,000 to 200,000 per cm, and no gap is given where it ends well below the cells' lowest transitions. The index is at 633 nm, from ε∞ in a finite field, with that spectrum's dispersion.", "check_against_measurements": {"summary": "Against measurements on dense films and bulk glasses of oxides and oxynitrides, this method's mean error, and its root-mean-square error in a change, were: density 1% low and 5% (45 cases); Young's modulus 18% low and 21% (29 cases); index 1% high and 3% (34 cases); dielectric constant κ 3% low and 37% (76 cases); Tauc gap 13% low and 23% (31 cases, and 1 with no value). Over amorphous materials of all sorts, they were 1% high and 2% for 50 bond lengths, and 1% high and 13% for 53 coordination numbers. No formation energy or thermal conductivity was compared.", "properties": {"density": {"bar": "met", "least_change_taken_as_resolved": "12%"}, "Young's modulus": {"bar": "missed, with an error in a change of 21% (23% among films), against a bar of 11% and 64% for predicting no change", "least_change_taken_as_resolved": "26%"}, "refractive index": {"bar": "missed, with an error in a change of 4.1% among films, against a bar of 3.5% and 19% for predicting no change", "least_change_taken_as_resolved": "7%"}, "dielectric constant κ": {"bar": "missed, with an error in a change of 37% (45% among films), against a bar of 15% and 90% for predicting no change", "least_change_taken_as_resolved": "57%"}, "Tauc gap": {"bar": "missed, with an error in a change of 23%, against a bar of 9% and 39% for predicting no change", "least_change_taken_as_resolved": "26%"}, "mean bond length": {"bar": "missed, with an error in a change of 2.7% among films, against a bar of 2% and 22% for predicting no change", "least_change_taken_as_resolved": "4%"}, "mean coordination number": {"bar": "missed, with an error in a change of 13% (15% among films), against a bar of 10% and 69% for predicting no change", "least_change_taken_as_resolved": "17%"}}}, "atoms_in_the_cell": {"Al": 28, "Hf": 5, "O": 61, "Y": 2, "Zr": 3}, "density_g_per_cm3": 4.701, "mean_coordination": 5.105, "mean_bond_length_angstrom": 1.924, "formation_energy_ev_per_atom": -3.36, "failures": ["It gave no elastic constants. They came out unstable, which this method's noise can cause."], "structure_from_the_learned_potential": {"cubic_cell_side_angstrom": 10.288, "positions_angstrom": {"Al": [[1.604, 2.072, 4.098], [0.673, 3.795, 7.425], [5.617, 7.082, 9.211], [7.735, 7.633, 7.011], [3.312, 5.675, 8.423], [4.094, 5.564, 1.479], [1.577, 8.592, 1.133], [9.095, 3.329, 10.055], [7.31, 5.814, 0.877], [2.928, 4.124, 6.078], [5.695, 5.53, 6.796], [6.274, 3.269, 2.159], [10.157, 2.81, 2.201], [8.709, 8.032, 2.327], [8.777, 4.849, 6.336], [0.066, 0.171, 9.346], [5.322, 8.198, 2.891], [1.106, 9.051, 4.182], [8.728, 1.657, 7.485], [6.871, 0.394, 2.428], [6.674, 3.837, 8.694], [6.058, 9.742, 5.323], [4.678, 2.183, 4.605], [9.701, 0.418, 1.907], [4.068, 3.3, 10.187], [8.378, 8.385, 9.684], [1.124, 1.024, 6.525], [8.884, 9.636, 5.07]], "Hf": [[4.423, 1.539, 7.411], [7.45, 5.939, 4.031], [0.625, 7.439, 7.215], [0.993, 5.603, 3.328], [3.07, 9.105, 8.443]], "O": [[9.423, 0.887, 5.803], [2.59, 5.068, 4.635], [0.2, 1.406, 8.058], [4.87, 0.708, 5.579], [8.8, 1.819, 2.974], [7.152, 4.801, 2.327], [5.308, 2.617, 8.999], [3.938, 7.34, 8.905], [7.502, 9.103, 6.136], [7.66, 4.52, 10.037], [3.09, 1.934, 0.098], [9.355, 6.565, 3.242], [0.978, 1.389, 2.476], [5.64, 6.376, 0.613], [6.166, 2.617, 3.812], [3.316, 2.084, 3.571], [6.168, 7.126, 7.471], [9.006, 7.531, 8.228], [5.294, 9.837, 2.209], [2.569, 8.009, 6.631], [0.21, 5.421, 6.628], [5.681, 5.82, 4.997], [8.092, 9.766, 1.51], [8.49, 7.175, 0.725], [3.263, 4.935, 10.09], [2.663, 0.69, 7.43], [8.268, 6.505, 5.817], [0.609, 3.581, 3.637], [1.685, 7.324, 4.237], [2.856, 9.288, 0.152], [1.588, 6.409, 8.755], [2.085, 9.246, 2.67], [10.227, 8.631, 5.692], [2.443, 4.067, 7.795], [7.168, 4.524, 7.124], [0.208, 9.63, 0.653], [8.641, 10.075, 9.018], [1.589, 2.723, 5.912], [3.86, 5.715, 6.673], [7.107, 1.614, 6.608], [7.272, 0.147, 4.159], [4.921, 10.164, 8.367], [6.529, 1.745, 1.309], [0.979, 9.151, 8.435], [5.295, 5.121, 8.603], [1.511, 0.378, 4.906], [6.638, 8.514, 9.603], [9.34, 3.193, 6.724], [0.083, 4.068, 9.084], [9.668, 1.805, 0.579], [4.814, 3.882, 1.435], [4.219, 6.831, 2.773], [9.958, 4.286, 1.251], [7.036, 7.691, 2.976], [9.687, 9.333, 3.348], [4.402, 3.157, 6.037], [2.335, 5.082, 1.954], [0.913, 6.998, 1.257], [4.999, 8.497, 4.645], [8.344, 4.243, 4.671], [7.93, 2.398, 8.934]], "Y": [[3.19, 0.669, 1.775], [6.65, 0.524, 9.687]], "Zr": [[3.578, 6.916, 4.994], [8.05, 2.278, 4.888], [1.174, 5.322, 0.157]]}}, "structure_relaxed_by_dft": {"cubic_cell_side_angstrom": 10.28, "positions_angstrom": {"Al": [[1.598, 2.066, 4.093], [0.676, 3.746, 7.434], [5.619, 7.091, 9.205], [7.735, 7.617, 7.015], [3.323, 5.665, 8.416], [4.086, 5.571, 1.476], [1.578, 8.585, 1.121], [9.083, 3.341, 10.058], [7.307, 5.817, 0.883], [2.917, 4.122, 6.07], [5.68, 5.506, 6.786], [6.263, 3.279, 2.168], [10.134, 2.815, 2.208], [8.694, 8.039, 2.329], [8.776, 4.825, 6.332], [0.088, 0.157, 9.316], [5.316, 8.208, 2.894], [1.106, 9.039, 4.168], [8.717, 1.624, 7.505], [6.872, 0.42, 2.438], [6.672, 3.827, 8.686], [6.053, 9.745, 5.34], [4.672, 2.18, 4.599], [9.688, 0.425, 1.901], [4.073, 3.31, 10.172], [8.389, 8.396, 9.681], [1.118, 1.004, 6.517], [8.869, 9.619, 5.061]], "Hf": [[4.415, 1.555, 7.412], [7.457, 5.942, 4.038], [0.623, 7.415, 7.188], [0.981, 5.592, 3.326], [3.077, 9.098, 8.414]], "O": [[9.418, 0.862, 5.828], [2.574, 5.065, 4.63], [0.221, 1.421, 8.063], [4.855, 0.713, 5.577], [8.789, 1.804, 2.994], [7.149, 4.803, 2.331], [5.319, 2.603, 9.001], [3.941, 7.337, 8.893], [7.496, 9.076, 6.128], [7.654, 4.532, 10.025], [3.098, 1.936, 0.077], [9.343, 6.574, 3.244], [0.973, 1.391, 2.467], [5.639, 6.371, 0.6], [6.164, 2.601, 3.809], [3.31, 2.09, 3.564], [6.177, 7.09, 7.476], [9.014, 7.531, 8.229], [5.292, 9.848, 2.212], [2.57, 8.004, 6.617], [0.218, 5.386, 6.628], [5.681, 5.82, 4.994], [8.08, 9.771, 1.505], [8.471, 7.183, 0.729], [3.261, 4.942, 10.085], [2.659, 0.687, 7.416], [8.286, 6.49, 5.827], [0.599, 3.569, 3.649], [1.676, 7.314, 4.229], [2.844, 9.289, 0.129], [1.598, 6.405, 8.731], [2.085, 9.237, 2.657], [10.218, 8.613, 5.671], [2.455, 4.042, 7.796], [7.163, 4.509, 7.115], [0.202, 9.626, 0.637], [8.646, 10.089, 8.986], [1.586, 2.714, 5.909], [3.843, 5.713, 6.661], [7.087, 1.585, 6.625], [7.267, 0.142, 4.165], [4.925, 10.153, 8.334], [6.532, 1.765, 1.31], [0.979, 9.142, 8.4], [5.264, 5.084, 8.581], [1.505, 0.374, 4.893], [6.648, 8.517, 9.579], [9.327, 3.165, 6.721], [0.086, 4.066, 9.086], [9.638, 1.831, 0.607], [4.809, 3.889, 1.433], [4.217, 6.839, 2.76], [9.952, 4.306, 1.269], [7.027, 7.693, 2.984], [9.679, 9.332, 3.336], [4.405, 3.165, 6.027], [2.332, 5.088, 1.95], [0.895, 7.0, 1.249], [4.988, 8.502, 4.649], [8.33, 4.232, 4.669], [7.93, 2.405, 8.935]], "Y": [[3.186, 0.676, 1.769], [6.639, 0.526, 9.683]], "Zr": [[3.572, 6.917, 4.988], [8.049, 2.266, 4.91], [1.174, 5.327, 0.153]]}}, "run_times": ["melt and quench on the learned potential PET-MAD-S 1.6 (with VASP's single points, to correct its pressure), 6 runs (99 atoms): 2,781 to 7,304 s each on 4 vCPUs (AMD EPYC, Intel Xeon).", "r²SCAN+rVV10 relaxation in VASP, 6 runs (99 atoms): 201 to 516 s each on 16 vCPUs (AMD EPYC, Intel Xeon).", "r²SCAN response to a field in VASP, 4 runs (99 atoms): 895 to 1,602 s each on 16 vCPUs (AMD EPYC).", "r²SCAN+rVV10 force constants in VASP, 4 runs (99 atoms): 398 to 537 s each on 16 vCPUs (AMD EPYC, Intel Xeon).", "r²SCAN+rVV10 elastic constants in VASP, 5 runs (99 atoms): 406 to 761 s each on 16 vCPUs (AMD EPYC).", "HSE06 levels in VASP, 4 runs (99 atoms): 118 to 314 s each on 16 vCPUs (AMD EPYC, Intel Xeon).", "r²SCAN optical spectrum in VASP, 4 runs (99 atoms): 436 to 976 s each on 16 vCPUs (AMD EPYC, Intel Xeon).", "r²SCAN+rVV10 elastic constants in VASP, with no result: 739 s on 16 vCPUs (Intel Xeon)."]}